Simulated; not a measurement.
{"formula": "HfAuZn", "space_group": "P-6m2", "property": "plasma frequency and Fermi velocity", "method": {"name": "r²SCAN", "program": "The DFT code and BoltzTraP2 26.3.1", "known_error": "In our tests on 28 metals, its plasma frequencies missed the measured ones by 13% in the median and were mostly too high, most of all in the magnets Fe and FeSn, at 1.7 and 2.6 times the measured."}, "notes": ["BoltzTraP2 interpolated the bands from 324 irreducible k-points. The sums over the Fermi surface are at 300 K, without spin–orbit coupling. The plasma frequency is Drude's, unscreened. All electrons are taken to have one mean free path λ, which isn't calculated. Correlations that make electrons heavier are left out."], "values": {"plasma_frequency_eV": 5.63, "rms_fermi_velocity_1e5_m_per_s": 5.96, "resistivity_times_mean_free_path_1e-16_ohm_m2": 9.71, "lowest_plasma_frequency_eV": 4.21, "highest_plasma_frequency_eV": 7.71, "resistivity_times_mean_free_path_along_best_axis_1e-16_ohm_m2": 5.07, "resistivity_times_mean_free_path_along_worst_axis_1e-16_ohm_m2": 17.9}, "structure": {"cell": {"a": 4.47, "c": 3.019}, "sites": [["Hf", "1a", 0, 0, 0], ["Au", "1d", "1/3", "2/3", 0.5], ["Zn", "1f", "2/3", "1/3", 0.5]], "relaxed_in": "r²SCAN", "starting_structure": "a calculated one from the Alexandria database"}, "ground_state": {"method": "r²SCAN", "program": "dft", "energy_above_hull_meV_per_atom": 50, "magnetic_order": "none"}, "notes_on_the_results": {"notes": ["The plasma frequency is 4.21 eV in the ab plane and 7.71 along c, with a root mean square of 5.63. On their own k-mesh, these sums have 0.59 states per eV and atom at the Fermi level.", "The resistivity times λ is 17.9 × 10⁻¹⁶ Ω m² in the ab plane and 5.07 along c, with a harmonic mean of 9.71.", "The remaining notes are on the crystal's structure and ground state.", "The crystal lies 50 meV per atom above another structure of this formula, one from OQMD in space group P-62m."]}, "run_times": {"this_property": ["r²SCAN single point with band energies, 3 runs (3 atoms, 1,053 k-points): from 11 s (bands at 128 k-points) to 26 s (bands at 320 k-points) on 4 vCPUs (Intel Xeon), summing to 51 s.", "BoltzTraP2, band interpolation and Boltzmann transport, 2 runs (3 atoms, 4 bands): 12 s (128 irreducible k-points) and 13 s (324 irreducible k-points) on 4 vCPUs (AMD EPYC).", "Together these used 5.1 vCPU-minutes."]}}